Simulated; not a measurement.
{"material": "amorphous Al₄₆Pb₂₃Ge₁₆Zr₁₅ oxide", "nominal_atomic_percent": {"Al": 18.11, "Ge": 6.3, "O": 60.63, "Pb": 9.06, "Zr": 5.91}, "how_its_cells_were_made": "The learned potential PET-MAD-S 1.6 cooled 6 melts of about 100 atoms (starting temperature 3300 to 3700 K) at 72 to 82 K/ps, with its pressure corrected to DFT's, to 45% of their starting temperature, and then to 300 K in a few ps. VASP, in r²SCAN+rVV10 without spin, then relaxed each glass's atoms and volume at 0 K. Springs kept the hot anions from pairing. So fast a quench leaves more disorder than a real glass has, and the composition may really crystallise or unmix.", "cell": "Number 2 of 6. One cell's values scatter about the glass's.", "atoms_in_the_cell": {"Al": 18, "Ge": 6, "O": 60, "Pb": 9, "Zr": 6}, "structure": {"method": "A learned potential's quench, last relaxed in r²SCAN+rVV10 by our DFT code.", "cubic_cell_side_angstrom": 11.284, "positions_angstrom": {"Al": [[0.29, 11.24, 7.65], [7.91, 5.65, 0.27], [10.96, 10.6, 10.8], [1.71, 4.55, 10.06], [8.13, 9.09, 4.38], [7.16, 8.19, 1.78], [3.38, 7.79, 4.31], [0.72, 6.56, 4.32], [4.27, 1.85, 5.89], [8.69, 0.13, 6.01], [6.82, 8.25, 7.02], [9.15, 2.16, 7.93], [6.33, 6.68, 4.64], [1.55, 2.76, 7.38], [3.42, 0.35, 8.3], [2.15, 1.34, 11.17], [11.22, 2.55, 0.61], [4.69, 5.89, 11.13]], "Ge": [[3.67, 8.68, 7.17], [9.92, 4.55, 2.77], [5.28, 6.5, 8.71], [11.1, 9.33, 5.12], [6.57, 0.44, 8.39], [9.99, 4.26, 10.02]], "O": [[7.98, 7.41, 0.38], [2.9, 1.22, 1.46], [1.43, 5.13, 5.06], [8.5, 8.86, 2.72], [10.3, 3.31, 8.58], [0.67, 9.52, 0.52], [9.38, 3.98, 4.31], [3.5, 9.62, 0.52], [6.54, 2.81, 2.9], [4.59, 6.58, 4.64], [3.99, 9.32, 3.79], [5.39, 11.27, 2.36], [5.53, 7.31, 10.26], [11.09, 7.61, 5.37], [5.8, 2.61, 5.9], [3.23, 0.51, 10.12], [0.22, 10.42, 9.17], [1.52, 3.03, 11.06], [10.89, 5.98, 3.07], [6.91, 10.32, 4.29], [8.51, 5.17, 10.0], [3.19, 9.84, 8.37], [8.59, 5.01, 1.75], [5.28, 9.07, 6.5], [6.73, 5.0, 4.46], [0.1, 5.25, 10.35], [6.27, 5.0, 0.49], [4.4, 6.2, 1.58], [6.48, 9.46, 0.77], [0.67, 10.37, 6.19], [1.7, 1.09, 7.92], [4.02, 0.19, 6.48], [7.86, 1.51, 8.94], [1.93, 4.11, 8.4], [2.9, 2.87, 6.2], [7.45, 7.83, 5.4], [7.74, 8.66, 8.41], [6.55, 7.01, 2.89], [11.05, 3.3, 2.19], [2.89, 5.59, 10.88], [7.18, 11.06, 6.89], [9.35, 9.86, 5.4], [4.17, 1.22, 4.21], [6.29, 6.59, 7.32], [9.73, 2.97, 11.15], [2.0, 7.31, 3.35], [4.1, 3.88, 2.74], [9.28, 10.05, 10.93], [11.24, 9.58, 3.4], [0.37, 0.86, 0.23], [2.65, 8.13, 5.89], [4.92, 4.95, 9.43], [3.73, 7.21, 8.17], [6.28, 10.61, 9.78], [9.91, 0.69, 7.23], [8.45, 3.2, 6.71], [0.21, 2.89, 6.25], [5.05, 1.33, 8.44], [8.35, 1.23, 4.68], [5.4, 1.65, 0.4]], "Pb": [[6.24, 3.05, 10.04], [3.3, 5.22, 6.45], [1.3, 2.91, 4.33], [10.49, 8.11, 1.72], [2.39, 5.35, 1.89], [7.72, 0.53, 2.53], [2.18, 8.63, 10.25], [2.07, 10.29, 2.31], [10.19, 4.72, 6.44]], "Zr": [[5.0, 10.65, 4.72], [7.68, 9.08, 10.32], [4.62, 1.94, 2.32], [7.44, 3.09, 4.95], [4.99, 10.87, 0.28], [5.82, 4.94, 2.55]]}}, "density": {"method": "The volume that VASP's r²SCAN+rVV10 gave after the learned potential's quench.", "known_error": "It was 4% from the measured density (root mean square) in 45 oxide glasses and dense films.", "g_per_cm3": 4.96}, "thermal_conductivity": {"method": "Calculated by the harmonic theory of Allen and Feldman, in r²SCAN+rVV10 without spin, by our plane-wave PAW DFT code. That relaxed the cell's atoms again at its volume, to 0.003 eV/Å, and found its force constants by perturbation theory, at 500 eV and Γ. They were interpolated to 4×4×4 wavevectors, with the long-ranged forces of the Born charges. A mode's diffusivity sums its couplings to the others by the heat flux, and we gave that sum's delta function a Gaussian's standard deviation of 1.2 meV, which is four spacings of the lower half of the modes. The modes have Bose–Einstein statistics, and the structure is frozen at every temperature. Anharmonicity, the long free paths of sound waves, any electrons' heat and a film's interfaces are left out.", "known_error": "It usually reads low, and it failed its check on films. For about 55 bulk oxide glasses at room temperature, it gave a median 0.8 of the measured value, and 0.65 to 1.1 for eight in ten. About a quarter of those were measured as diffusivities, which we multiplied by our own heat capacities. For 19 oxide and nitride films the median was 0.8 too, but that range was 0.5 to 1.6, and it predicted the changes between one laboratory's films no better than assuming none. In–Zn and In–Ga–Zn oxides read 0.45 to 0.75, and no oxide of Hf or Zr could be checked. Other temperatures are nearly unchecked, and the cold values can be much lower still, as Si₃N₄'s was at 100 K.", "cautions": ["Some of these results are doubtful; see the notes after them."], "at_300_k_w_per_m_k": 0.67, "along_x_y_and_z_at_300_k_w_per_m_k": [0.64, 0.644, 0.725], "by_temperature_w_per_m_k": {"100 K": 0.33, "150 K": 0.462, "200 K": 0.555, "250 K": 0.621, "300 K": 0.67, "400 K": 0.731, "500 K": 0.767, "600 K": 0.789}, "notes_on_the_results": {"cautions": ["In this cell, some interpolated modes away from Γ are imaginary, and are left out."]}}, "dielectric_response": {"method": "Perturbation theory in r²SCAN+rVV10 by our DFT code, on a shifted 2×2×2 mesh, with the ions' part from the harmonic modes at Γ. One soft mode can dominate that part in a cell.", "known_error": "These weren't themselves checked against measurements. In 356 oxide cells both constants were a median 2% above those of a method in VASP, whose static constant erred by about 25% against measured oxides. That one was 1.6 to 1.8 times too high for five of nine films with much La or Zr, and only 0.4 to 0.6 of the four highest measured constants, those of Nb₂O₅, SrTa₂O₆, LaLuO₃ and a bismuth borate.", "electronic_dielectric_constant": 3.43, "static_dielectric_constant": 13.2, "mean_born_charges_e": {"Al": 2.8, "Ge": 3.26, "O": -2.05, "Pb": 2.85, "Zr": 4.57}}, "run_times": ["r²SCAN+rVV10 relaxation, perturbation theory with a field and Allen–Feldman sums in our DFT code (99 atoms): 571 s on 16 vCPUs (AMD EPYC)."]}